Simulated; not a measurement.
{"material": "amorphous SiO₂/largely crystalline HfO₂ with an oxide layer of 75% Ta and 25% Sr", "family": "dipole layers between amorphous silica and largely crystalline hafnia", "design": {"dopant": "Ta", "codopant": "Sr", "share": 25}, "added_cations_1e14_per_cm2": {"Sr": 1.81, "Ta": 5.44}, "method": "Learned potentials made this structure. NEP89 quenched the two films, and PET-MAD relaxed them, and then, with every mass set to 25 u, melted the middle of the stack at 5000 K, held it at 3200 K for 4.5 ps, cooled it to 1400 K in 9 ps and then to 100 K, and relaxed it. r²SCAN at 500 eV (PAW, Γ point, dipole correction) then relaxed it for up to 12 steps, towards 0.12 eV/Å. Atoms tagged 0 stayed where the potentials put them, and those tagged 2 moved as one body. The undoped stacks' and crystalline oxides' values were calculated beforehand in the DFT code, with the same PAW files. A threshold shift is the vacuum step of a blank, which is the same stack with a layer of HfO₂, less this stack's.", "check_against_measurements": "This method missed its check: for six elements, differences between mean shifts were 0.32 V off, where 0.25 was allowed and predicting no change gives 0.44. That supports a large change's direction, and not its size. The other quantities are unchecked. Measured with Sr alone, in other stacks: the most negative of five caps of unknown dose (Kirsch et al., Applied Physics Letters, 2008), whose shifts were 0.25 to 0.6 V in size (Sivasubramani et al., VLSI Symposium 2007).", "limits": "There is no silicon channel, gate metal or fixed charge, and the layer was put at the interface by hand. The potentials have no explicit long-range electrostatics. PET-MAD's energies favour large dipoles more than r²SCAN's do, so it probably exaggerates differences between layers. The slab's free faces can set its gap. The melt's height is fixed by an assumed volume for each oxide, which the added thickness mostly repeats.", "note": "This is one small glass. Its step scatters from glass to glass by 0.6 to 1.2 V, depending on the layer, so only the mean of many is a prediction. A state's shares are as the DFT code divides it among the atoms, and another division would give other shares.", "zero_of_the_shifts": "The blank only adds HfO₂ to HfO₂, which should shift nothing, yet its vacuum step lies 0.26 ± 0.05 V from that of the stack with no layer, for an unknown cause. So the zero of these shifts is unsure by about that much, and those from the blank were mostly more negative than the measured ones.", "threshold_shift_of_all_cells_V": {"mean": -0.465, "standard_error": 0.065, "cells": 127, "mean_from_the_stack_with_no_layer": -0.205}, "r2SCAN": {"vacuum_step_hafnia_less_silica_eV": -0.984, "slab_gap_eV": 3.994, "highest_filled_state_shares": {"O": 0.95, "Si": 0.0, "Hf": 0.02, "Ta": 0.01, "Sr": 0.01}, "lowest_empty_state_shares": {"O": 0.34, "Si": 0.0, "Hf": 0.07, "Ta": 0.59, "Sr": 0.0}, "threshold_shift_V": -0.398, "largest_force_left_eV_per_angstrom": 0.106, "dopants": {"Sr": {"effective_coordination_number": 6.21, "oxygen_bond_angstrom": 2.649, "share_of_its_oxygens_on_Si": 0.15, "share_of_its_oxygens_on_Hf": 0.77}, "Ta": {"effective_coordination_number": 5.16, "oxygen_bond_angstrom": 1.954, "share_of_its_oxygens_on_Si": 0.29, "share_of_its_oxygens_on_Hf": 0.61}}, "Si_O_Si_bridges": 42, "oxygens_on_one_Si": 12, "O_O_bonds": 0}, "structure_from_the_learned_potentials": {"cell_angstrom": [10.5, 10.5, 30.0], "elements": "O O O O O O O O Si O Si O O O Si O Si O O Si O Si O O Si Si Si O O O Si O O O Si O Si O O O Si O O O O O O O O Si Si Si Si O Si O O O O Si O O Si O Si O Si O O O Si Si Hf O O Hf Hf O O O O Hf O O O O O Hf O Hf O O O O Hf O O Hf O Hf O Hf O O O O O O Hf O O O O Hf Hf Hf O Hf O O Hf O O O Hf O Hf O O O Hf Hf O O Hf O Hf O O O Hf O Hf O O O Ta Ta O O Ta O O O Sr O Ta O O Ta O O O Sr O Ta O O O", "tags": "0010101011011011001010000001111001010101011010001010001011110011101010112121222212122121111211212112121222112222121121221121221221221121111212111111111111111111111111111", "positions_angstrom": [[5.346, 7.885, 5.695], [6.791, 5.822, 6.096], [8.148, 1.461, 13.008], [0.037, 2.566, 6.911], [5.728, 6.486, 11.642], [3.437, 4.273, 8.33], [8.247, 5.71, 12.198], [1.665, 0.792, 5.943], [3.464, 9.144, 11.282], [5.923, 0.553, 10.235], [1.586, 2.216, 6.705], [7.146, 5.081, 9.896], [8.841, 9.468, 13.099], [2.336, 8.826, 7.441], [7.143, 10.246, 9.569], [1.786, 3.063, 10.344], [7.77, 0.373, 6.544], [4.191, 5.452, 6.072], [6.394, 3.916, 12.032], [1.474, 7.513, 7.918], [4.928, 1.84, 12.359], [8.383, 5.905, 6.365], [7.542, 0.557, 8.139], [5.347, 9.317, 7.892], [9.937, 8.491, 6.155], [5.214, 8.133, 9.006], [2.143, 9.734, 6.08], [2.393, 6.139, 11.896], [4.493, 8.754, 12.457], [3.974, 8.29, 9.986], [8.882, 0.266, 12.135], [5.153, 6.782, 8.091], [8.458, 3.424, 8.23], [3.806, 4.201, 12.435], [2.932, 2.97, 9.145], [3.428, 0.223, 11.003], [5.375, 6.476, 6.494], [6.61, 7.811, 13.68], [8.534, 5.994, 7.99], [1.942, 8.68, 11.565], [9.028, 3.075, 6.733], [6.693, 9.401, 19.062], [9.748, 4.84, 10.131], [8.937, 9.77, 6.245], [10.485, 6.846, 11.651], [9.098, 7.178, 5.618], [3.725, 9.862, 5.639], [1.899, 6.135, 7.138], [8.363, 10.44, 10.631], [8.52, 4.809, 9.101], [5.28, 7.412, 12.923], [2.922, 4.879, 6.899], [5.168, 9.394, 6.263], [10.449, 7.977, 7.61], [5.441, 10.381, 15.949], [0.84, 8.941, 5.376], [6.679, 8.633, 9.675], [10.346, 1.036, 11.819], [1.91, 2.362, 13.359], [3.111, 5.448, 13.183], [6.382, 10.398, 5.83], [2.355, 1.893, 8.092], [1.466, 7.2, 11.113], [4.257, 2.449, 9.869], [5.128, 3.359, 12.862], [8.192, 1.866, 6.036], [4.67, 1.275, 10.884], [2.261, 3.598, 6.107], [1.544, 7.132, 9.495], [8.988, 4.465, 5.881], [9.73, 5.43, 11.657], [6.841, 5.329, 11.455], [3.982, 2.43, 24.199], [9.421, 0.574, 20.56], [2.693, 4.183, 24.569], [5.52, 7.642, 19.118], [1.316, 4.182, 23.099], [0.194, 9.432, 22.802], [7.974, 5.925, 22.608], [7.968, 9.427, 22.608], [4.082, 4.257, 20.897], [3.978, 9.43, 24.199], [9.791, 6.074, 18.714], [5.447, 5.931, 22.801], [5.132, 7.68, 24.62], [6.874, 4.294, 20.946], [2.72, 9.43, 22.616], [5.342, 2.731, 16.122], [1.715, 2.452, 19.054], [1.544, 3.264, 15.373], [10.448, 4.189, 12.454], [7.938, 7.679, 24.56], [1.653, 0.711, 20.923], [4.238, 7.851, 17.587], [1.315, 7.683, 23.1], [9.802, 9.219, 18.837], [2.687, 0.68, 24.57], [3.162, 9.627, 20.653], [1.738, 9.254, 19.327], [3.984, 5.93, 24.197], [4.441, 2.527, 19.071], [6.567, 4.181, 23.094], [4.034, 7.739, 20.596], [10.379, 7.683, 24.624], [5.134, 4.18, 24.621], [2.69, 7.683, 24.572], [4.384, 5.818, 19.137], [9.386, 4.209, 20.444], [9.227, 9.43, 24.191], [2.724, 5.934, 22.615], [0.196, 2.432, 22.803], [5.443, 9.432, 22.804], [5.651, 4.343, 17.255], [9.229, 2.431, 24.192], [5.648, 0.811, 19.309], [0.495, 0.69, 19.113], [5.13, 0.681, 24.623], [3.029, 2.484, 20.554], [7.937, 0.683, 24.556], [10.377, 0.681, 24.62], [0.444, 4.079, 19.004], [3.85, 9.941, 15.947], [7.94, 4.183, 24.569], [4.266, 0.792, 20.926], [6.56, 0.682, 23.091], [7.971, 2.439, 22.608], [8.227, 9.379, 20.436], [0.199, 5.933, 22.808], [10.381, 4.179, 24.622], [6.941, 0.67, 20.953], [1.314, 0.682, 23.099], [9.228, 5.929, 24.194], [3.3, 2.871, 16.1], [9.415, 7.653, 20.665], [6.563, 7.682, 23.09], [1.845, 5.789, 18.985], [5.619, 4.169, 19.313], [1.602, 4.252, 20.931], [1.491, 0.249, 17.342], [2.722, 2.428, 22.617], [8.261, 5.962, 20.463], [5.444, 2.432, 22.803], [8.387, 2.376, 20.437], [6.963, 2.47, 19.071], [5.947, 0.982, 14.871], [4.035, 10.008, 18.813], [8.457, 1.674, 14.902], [2.751, 9.325, 17.427], [8.609, 10.465, 15.602], [5.378, 3.663, 14.391], [7.903, 8.781, 14.756], [1.467, 7.346, 20.9], [6.959, 6.088, 18.871], [7.571, 2.971, 15.892], [8.069, 5.313, 16.703], [4.212, 6.512, 13.793], [0.39, 7.649, 19.182], [10.189, 2.325, 14.962], [9.752, 2.33, 18.792], [0.868, 2.605, 11.944], [6.398, 9.08, 15.956], [6.844, 7.646, 20.962], [2.183, 4.993, 14.439], [3.163, 5.819, 16.85], [5.614, 0.907, 17.243], [2.974, 5.882, 20.524], [1.474, 7.852, 17.357], [8.699, 7.395, 15.528], [0.766, 4.186, 16.955]]}, "structure_after_r2SCAN": {"cell_angstrom": [10.5, 10.5, 30.0], "elements": "O O O O O O O O Si O Si O O O Si O Si O O Si O Si O O Si Si Si O O O Si O O O Si O Si O O O Si O O O O O O O O Si Si Si Si O Si O O O O Si O O Si O Si O Si O O O Si Si Hf O O Hf Hf O O O O Hf O O O O O Hf O Hf O O O O Hf O O Hf O Hf O Hf O O O O O O Hf O O O O Hf Hf Hf O Hf O O Hf O O O Hf O Hf O O O Hf Hf O O Hf O Hf O O O Hf O Hf O O O Ta Ta O O Ta O O O Sr O Ta O O Ta O O O Sr O Ta O O O", "tags": "0010101011011011001010000001111001010101011010001010001011110011101010112121222212122121111211212112121222112222121121221121221221221121111212111111111111111111111111111", "positions_angstrom": [[5.346, 7.885, 5.695], [6.791, 5.822, 6.096], [8.383, 1.496, 12.818], [0.037, 2.566, 6.911], [5.815, 6.491, 11.686], [3.437, 4.273, 8.33], [8.306, 5.64, 12.204], [1.665, 0.792, 5.943], [3.494, 9.136, 11.282], [6.021, 0.581, 10.288], [1.586, 2.216, 6.705], [7.159, 5.126, 9.884], [8.999, 9.441, 12.94], [2.336, 8.826, 7.441], [7.185, 10.242, 9.565], [1.832, 3.084, 10.37], [7.77, 0.373, 6.544], [4.191, 5.452, 6.072], [6.443, 3.864, 11.931], [1.474, 7.513, 7.918], [4.922, 1.839, 12.347], [8.383, 5.905, 6.365], [7.542, 0.557, 8.139], [5.347, 9.317, 7.892], [9.937, 8.491, 6.155], [5.214, 8.133, 9.006], [2.143, 9.734, 6.08], [2.494, 6.211, 11.89], [4.533, 8.75, 12.45], [3.983, 8.259, 9.992], [9.074, 0.251, 11.995], [5.153, 6.782, 8.091], [8.458, 3.424, 8.23], [3.908, 4.26, 12.388], [2.932, 2.97, 9.145], [3.49, 0.204, 10.963], [5.375, 6.476, 6.494], [6.712, 7.906, 13.668], [8.534, 5.994, 7.99], [1.96, 8.705, 11.557], [9.028, 3.075, 6.733], [7.09, 9.568, 18.927], [9.763, 4.824, 10.113], [8.937, 9.77, 6.245], [10.539, 6.809, 11.656], [9.098, 7.178, 5.618], [3.725, 9.862, 5.639], [1.899, 6.135, 7.138], [8.489, 10.416, 10.521], [8.52, 4.809, 9.101], [5.382, 7.455, 12.937], [2.922, 4.879, 6.899], [5.168, 9.394, 6.263], [10.449, 7.977, 7.61], [5.838, 10.48, 15.819], [0.84, 8.941, 5.376], [6.678, 8.642, 9.675], [10.577, 0.93, 11.723], [2.107, 2.379, 13.329], [3.215, 5.495, 13.153], [6.382, 10.398, 5.83], [2.355, 1.893, 8.092], [1.502, 7.216, 11.112], [4.279, 2.421, 9.825], [5.19, 3.357, 12.804], [8.192, 1.866, 6.036], [4.714, 1.273, 10.862], [2.261, 3.598, 6.107], [1.55, 7.139, 9.494], [8.988, 4.465, 5.881], [9.791, 5.388, 11.645], [6.894, 5.313, 11.454], [4.499, 2.585, 24.033], [9.902, 0.721, 20.42], [3.21, 4.338, 24.403], [6.007, 7.762, 18.948], [1.834, 4.337, 22.934], [0.711, 9.588, 22.637], [8.491, 6.08, 22.443], [8.486, 9.582, 22.442], [4.578, 4.406, 20.721], [4.496, 9.585, 24.034], [10.256, 6.233, 18.608], [5.964, 6.086, 22.636], [5.65, 7.835, 24.455], [7.367, 4.442, 20.78], [3.238, 9.586, 22.451], [5.635, 2.874, 16.089], [2.152, 2.614, 18.903], [1.77, 3.275, 15.343], [10.53, 4.167, 12.438], [8.456, 7.834, 24.395], [2.147, 0.882, 20.764], [4.624, 8.059, 17.492], [1.833, 7.838, 22.935], [10.194, 9.37, 18.673], [3.205, 0.836, 24.405], [3.618, 9.785, 20.474], [2.133, 9.444, 19.182], [4.501, 6.085, 24.031], [4.894, 2.688, 18.873], [7.085, 4.337, 22.928], [4.513, 7.912, 20.409], [10.896, 7.838, 24.459], [5.652, 4.336, 24.456], [3.208, 7.838, 24.407], [4.862, 5.984, 18.97], [9.866, 4.362, 20.318], [9.744, 9.585, 24.026], [3.241, 6.089, 22.45], [0.714, 2.588, 22.637], [5.96, 9.588, 22.638], [5.994, 4.521, 17.09], [9.746, 2.587, 24.027], [6.098, 0.967, 19.151], [0.944, 0.867, 18.972], [5.647, 0.837, 24.458], [3.505, 2.632, 20.379], [8.454, 0.838, 24.391], [10.894, 0.836, 24.455], [0.88, 4.24, 18.894], [4.239, 10.096, 15.764], [8.457, 4.339, 24.404], [4.758, 0.933, 20.769], [7.077, 0.837, 22.926], [8.488, 2.594, 22.443], [8.689, 9.545, 20.269], [0.717, 6.088, 22.642], [10.899, 4.335, 24.457], [7.429, 0.838, 20.78], [1.831, 0.837, 22.933], [9.746, 6.084, 24.029], [3.562, 3.041, 16.076], [9.89, 7.832, 20.539], [7.08, 7.837, 22.925], [2.339, 5.865, 18.789], [6.084, 4.328, 19.168], [2.103, 4.409, 20.781], [1.868, 0.43, 17.157], [3.239, 2.583, 22.452], [8.744, 6.124, 20.303], [5.962, 2.588, 22.638], [8.837, 2.527, 20.28], [7.408, 2.627, 18.894], [6.411, 1.016, 14.71], [4.365, 10.296, 18.621], [8.622, 1.697, 14.728], [3.144, 9.51, 17.267], [8.918, 10.494, 15.414], [5.509, 3.681, 14.314], [8.158, 8.801, 14.636], [1.96, 7.493, 20.703], [7.439, 6.191, 18.697], [7.825, 3.055, 15.733], [8.698, 5.279, 16.564], [4.321, 6.54, 13.82], [0.826, 7.838, 19.032], [10.371, 2.381, 14.78], [10.181, 2.482, 18.668], [0.966, 2.574, 11.98], [6.749, 9.153, 15.933], [7.327, 7.78, 20.772], [2.297, 5.022, 14.398], [3.651, 5.967, 16.642], [6.015, 1.031, 17.082], [3.446, 6.029, 20.339], [1.868, 8.015, 17.236], [8.997, 7.398, 15.334], [0.899, 4.274, 16.822]]}, "run_times": ["melt and quench of 2 cells with the learned potential PET-MAD, 64 runs (169 atoms): 2,132 to 3,980 s each on 4 vCPUs (AMD EPYC, Intel Xeon).", "r²SCAN relaxation, 128 runs (169 atoms): 130 to 752 s each on 16 vCPUs (AMD EPYC, Intel Xeon).", "HSE06 single point, 4 runs (169 atoms): 419 to 652 s each on 16 vCPUs (AMD EPYC)."]}